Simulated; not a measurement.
{"formula": "Eu3Au2", "space_group": "R-3", "property": "Mössbauer parameters", "of": {"nucleus": "197Au"}, "method": {"name": "r²SCAN", "program": "dft", "known_error": "Those of linear gold(I) were 11 to 38% too small, and those of square-planar gold(III) up to 1.9 mm/s off, most of all where the measured one is near zero. These runs use the DFT code's usual PAW data, as the ground state did."}, "notes": ["The hyperfine field rests on the calculated magnetic order, leaves out its orbital and dipolar parts, which can be as large, and isn't given as a value. It has hardly been tested at this nucleus, and may be several times off.", "Spin–orbit coupling is left out, which can move the gradients at and beside Eu and Au. In our tests it moved some heavy elements' by next to nothing, and Bi's in Bi₂Se₃ by over half.", "The gradients are those of the magnetic state, whose order, uneven filling of the orbitals or slight distortion can give a site a gradient or an asymmetry that the structure's symmetry forbids.", "The line was fitted to shifts from −1.47 to +2.45 mm/s, so one outside that range may be further off.", "The remaining notes are on the crystal's structure and ground state.", "r²SCAN puts Eu's filled 4f levels too high, which narrows the gap of a compound of divalent Eu or closes it, and its volume can be 5% too small.", "r²SCAN can choose the wrong magnetic order in a metal."], "structure": {"cell": {"a": 9.278, "c": 17.944}, "sites": [["Eu", "3a", 0, 0, 0], ["Eu", "6c", 0, 0, 0.1999], ["Eu", "18f", 0.0053, 0.2526, 0.5929], ["Au", "18f", 0.022, 0.6119, 0.5687]], "relaxed_in": "r²SCAN", "starting_structure": "a calculated one from the Materials Project"}, "values": {"sites": {"Au": {"isomer_shift_mm_per_s": null, "quadrupole_splitting_mm_per_s": -1.32, "Vzz_1e21_V_per_m2": -11.4, "asymmetry": 0.73, "Vzz_axis": "at 86° to its shortest bond (to Eu)", "contact_hyperfine_field_T": null}}}, "ground_state": {"method": "r²SCAN", "program": "dft", "energy_above_hull_meV_per_atom": 0, "magnetic_order": "ferromagnetic"}, "notes_on_the_results": {"notes": ["The parameters are for atoms at rest. Velocities are for the γ ray of 77.3 keV. The splitting has the sign of eQVzz, for the ground level's tabulated quadrupole moment Q of +547 mb (Stone, IAEA, INDC(NDS)-0833, 2021).", "At Au the isomer shift comes out as +7.34 mm/s.", "At Au the calculation gives a contact hyperfine field of −104.3 T, counted as positive along the crystal's net spin moment.", "By Löwdin's projections in the DFT code, Au's d orbitals hold 9.63 electrons, and dxy + dx²−y² − (dxz + dyz)/2 − dz² is −0.01, with z along the axis of Vzz. These counts move charge from anions to cations, so they compare only between sites with like neighbours, and to about 0.03 electron. A positive imbalance makes Vzz more positive, but uneven p orbitals, which aren't counted, often outweigh it.", "The isomer shift is against a source in Pt, from the density at the nucleus by a straight line that is fitted to the measured shifts of 12 sites. It misses those by nearly a fifth of their range, so the shift isn't given as a value."]}, "run_times": {"this_property": ["r²SCAN single point with electric field gradients (15 atoms, 484 k-points, spin-polarised): 4.7 min on 16 vCPUs (Intel Xeon).", "r²SCAN single point with electric field gradients on a coarser k-mesh as a check (15 atoms, 6×6×6 k-mesh, spin-polarised): 2.5 min on 16 vCPUs (Intel Xeon).", "r²SCAN single point (15 atoms, 6×6×6 k-mesh, spin-polarised): 2.0 min on 16 vCPUs (AMD EPYC).", "Together these used 2.5 vCPU-hours."]}}